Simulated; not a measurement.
{"formula": "TlSrVS4", "space_group": "P2_1/m", "property": "Bader charges", "method": {"name": "r²SCAN+rVV10, with Bader's analysis of the density", "program": "our DFT code", "known_error": "In our tests on over 100 crystals, our DFT code's and VASP's mean charges of an element differed by 0.01 e in the median, and by about 0.3 e at most, in perchlorates, where our DFT code's match a calculation with all the electrons."}, "notes": ["Sites are numbered by element in the order of the structure's list, and are given only where an element's atoms differ by 0.05 e or more.", "A Bader charge is not an oxidation state: in a salt it's usually smaller, and in an alloy it also counts how the atoms share the space.", "Our own script averages the atoms' charges, and gives any maximum of the density on a bond between two like atoms of a non-metal or metalloid to those atoms.", "The values leave out spin–orbit coupling.", "The remaining notes are on the crystal's structure and ground state.", "The gap in r²SCAN+rVV10 is typically 20 to 30% too narrow, by our tests."], "structure": {"cell": {"a": 6.704, "b": 6.593, "c": 8.633, "beta": 107.83}, "sites": [["Tl", "2e", 0.215, 0.25, 0.4307], ["Sr", "2e", 0.2661, 0.25, 0.9532], ["V", "2e", 0.6996, 0.25, 0.804], ["S", "2e", 0.8748, 0.25, 0.058], ["S", "2e", 0.899, 0.25, 0.6525], ["S", "4f", 0.5069, 0.0055, 0.2492]], "relaxed_in": "r²SCAN+rVV10", "starting_structure": "a calculated one from the Alexandria database"}, "values": {"mean_charges_e": {"Tl": 0.7, "Sr": 1.55, "V": 1.59, "S": -0.96}, "charges_of_unlike_sites_e": {"S1": -1.02, "S2": -0.93, "S3": -0.95}, "mean_basin_volumes_Å3": {"Tl": 30.1, "Sr": 18.8, "V": 9.4, "S": 30.8}}, "ground_state": {"method": "r²SCAN+rVV10", "program": "our DFT code", "energy_above_hull_meV_per_atom": 0, "magnetic_order": "none"}, "run_times": {"this_property": ["Our DFT code, r²SCAN+rVV10 single point with Bader charges (14 atoms, 96 k-points): 15 s on 16 vCPUs (Intel Xeon)."]}}